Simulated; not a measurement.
{"formula": "Nb2CoRh", "space_group": "P4/mmm", "property": "plasma frequency and Fermi velocity", "method": {"name": "r²SCAN", "program": "The DFT code and BoltzTraP2 26.3.1", "known_error": "In our tests on 28 metals, its plasma frequencies missed the measured ones by 13% in the median and were mostly too high, most of all in the magnets Fe and FeSn, at 1.7 and 2.6 times the measured."}, "notes": ["BoltzTraP2 interpolated the bands from 1014 irreducible k-points. The sums over the Fermi surface are at 300 K, without spin–orbit coupling. The plasma frequency is Drude's, unscreened. All electrons are taken to have one mean free path λ, which isn't calculated. Correlations that make electrons heavier are left out.", "These are the figures of the magnetic order that is given, and can change much with that order.", "The remaining notes are on the crystal's structure and ground state.", "r²SCAN puts the magnetic metals Cr, Fe and Co too low in energy beside many of their compounds, so one that has been made can seem unstable, most of all where that element is among its competing phases.", "r²SCAN can give a metal moments that are too large, or that the real one lacks, and can choose the wrong order."], "values": {"plasma_frequency_eV": 5.6, "rms_fermi_velocity_1e5_m_per_s": 4.85, "resistivity_times_mean_free_path_1e-16_ohm_m2": 8.2, "lowest_plasma_frequency_eV": 4.24, "highest_plasma_frequency_eV": 6.17, "resistivity_times_mean_free_path_along_best_axis_1e-16_ohm_m2": 6.81, "resistivity_times_mean_free_path_along_worst_axis_1e-16_ohm_m2": 13.9}, "structure": {"cell": {"a": 2.868, "c": 7.316}, "sites": [["Nb", "2g", 0, 0, 0.2381], ["Co", "1c", 0.5, 0.5, 0], ["Rh", "1d", 0.5, 0.5, 0.5]], "relaxed_in": "r²SCAN", "starting_structure": "a calculated one from the Alexandria database"}, "ground_state": {"method": "r²SCAN", "program": "dft", "energy_above_hull_meV_per_atom": 53, "magnetic_order": "antiferromagnetic"}, "notes_on_the_results": {"notes": ["The plasma frequency is 6.17 eV in the ab plane and 4.24 along c, with a root mean square of 5.60. On their own k-mesh, these sums have 0.77 states per eV and atom at the Fermi level.", "The resistivity times λ is 6.81 × 10⁻¹⁶ Ω m² in the ab plane and 13.9 along c, with a harmonic mean of 8.20."]}, "run_times": {"this_property": ["r²SCAN single point with band energies, 8 runs (8 atoms, 720 k-points, spin-polarised): from 17 s (bands at 168 k-points) to 35 s (bands at 507 k-points) on 16 vCPUs (Intel Xeon), summing to 3.4 min.", "BoltzTraP2, band interpolation and Boltzmann transport, 4 runs (8 atoms, 16 bands): from 7 s (72 irreducible k-points) to 20 s (1,014 irreducible k-points) on 4 vCPUs (AMD EPYC), summing to 47 s.", "Together these used 58 vCPU-minutes."]}}